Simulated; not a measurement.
{"step": "CH3CH(CH3)OH* → CH3CH(CH2)OH* + H*", "covered_by": "Me-amd*, 5 in the cell, or 3.1 a nm²", "abbreviations": {"Me-amd": "N,N'-dimethylacetamidinate, C4H9N2"}, "face": "Ru(0001)", "about": "Part of a network of reactions for the thermal atomic layer deposition of Ru on itself. The slab was cut from the crystal at rev-vdW-DF2's lattice (a = 2.711, c = 4.276 Å), and is 6.4 Å thick, with its lowest 50% of atoms held. In rev-vdW-DF2's tests of this slab with Cl, CO and an adatom, a finer k-mesh than the energies' moved an energy of adsorption by up to 0.01 eV (0.5%), a wider cell (where the site was the same) by 0.01 eV (0.6%), and more held layers by 0.07 eV (3.3%), where the percentages are of those energies' mean size.", "method": "Plane-wave PAW DFT in our DFT code. rev-vdW-DF2 made the structures and vibrations, from starts that learned potentials proposed, and r²SCAN+rVV10, optB88-vdW and RPBE are single points on those structures. optB88-vdW is close kin to rev-vdW-DF2, so their agreement shows little. RPBE has no dispersion, so it binds large fragments too weakly, to the slab and to each other. A star marks what is adsorbed. Energies are electronic, with no zero-point energy unless they say so. PET-MAD ran with D3 dispersion. The slab is Ru100, with its lowest 50 atoms held, in a cell of 1.59 nm² by 25 Å, with a dipole correction. Its k-mesh is 2×2 shifted for structures and 3×3 shifted for energies, which are extrapolated from a Gaussian smearing of 0.2 eV. Each energy had a search for lower electronic states. rev-vdW-DF2's also tested for a magnet, and the other methods have spin only where it found one. In a bond or a structure the slab's atoms are marked (s) and the layer's (l), and z is from the slab's highest atom under the layer alone. Atoms count as bonded within 1.22 times the sum of their covalent radii plus 0.1 Å, and hollows of different stacking aren't told apart. Wavenumbers are with the slab held still, so by the reduced mass the stretch of a bond to one of its atoms is too low, by up to about half where that atom is much the lighter. The layer is held still too, so the stretch of a heavy atom's bond to one of its light atoms can be several times too low. The layer's copies are spectators, and whatever the equation names is added to them. Every structure has that same count, which stay whole on the slab but are arranged anew, and its energy is taken against the layer alone, as its own search arranged it, which needn't be the lowest way. What is added can squeeze the spectators into the rest of a small cell, which can cost more than on a wide face at this coverage. Only a metal atom that is added, bare or in a complex, may bond to spectators, and not if one of its ligands is their like. Any other bond to one counts as another species, and so as another step. Whether such a layer would form, or last at a process's temperature, isn't tested here. Each reactant and product is at its lowest found, in a cell of its own with the whole layer.", "the_layer_alone_in_rev-vdW-DF2": {"copies_by_their_bonds": {"N to 1 Ru (×2)": 3, "N to 1 Ru; N to 2 Ru": 2}}, "search": "The learned potential PET-MAD began 18 scans and 40 guesses with the bonds half made, tried tops in 64 further arrangements of the spectators, and refined the lowest. DFT tried 3 of its lowest paths, and a lower one may exist. Moves between sites, of the spectators too, are taken to be faster than the step.", "known_errors": ["Against 15 barriers of small molecules on Ru, Rh, Ir and NiAl, derived from measurements (three are those of functionals that match molecular beams, one of them RPBE), the mean absolute error was 0.41 eV (46% of the mean size) in rev-vdW-DF2, 0.50 (55%) in r²SCAN+rVV10, 0.35 (39%) in optB88-vdW and 0.16 (18%) in RPBE. On average rev-vdW-DF2 put the 7 from the gas 0.56 eV (77%) too low, the 5 splittings on the surface 0.29 eV (31%) too low and the 3 recombinations 0.28 eV (22%) too high. In rev-vdW-DF2, 29 differences between them of over 0.2 eV (0.87 on average) were 58% off, and 86% had the right sign. So rev-vdW-DF2 missed our pass mark (0.2 eV and 25%, with differences under 50% off and 85% right in sign). RPBE met it. Trends between faces are barely tested. No measured case had a halogen, a precursor or a large ligand, or was on Mo or a silicide.", "That check is of clean faces. Among spectators only two values were checked, water's binding among O on Ru and CO's barrier to burning among O on Rh (with 0.44 of a layer, against the measured 0.5), and the mean absolute error was 0.18 eV (20% of the mean size) in rev-vdW-DF2, 0.33 (37%) in r²SCAN+rVV10, 0.18 (21%) in optB88-vdW and 0.27 (30%) in RPBE. These are too few for a pass.", "A lower arrangement may exist. A fragment that is no step's reactant has seldom had such a start.", "Of 161 random states and tops on covered faces, a search twice as long from another seed found one lower by over 0.1 eV for 29 (18%), by 1.12 eV at most, and only a higher one for 25. It found one for 1 of the 2 that had none.", "In 14 random cases with no spin in the narrower cells, VASP's r²SCAN+rVV10 gave the saddles' heights over their two ends within 0.008 eV of this program's on average (1.0% of their mean size), and 0.04 eV at worst."], "outcome": "The top is a saddle that was converged on DFT's forces, with a negative curvature along its mode. DFT relaxations from its two sides gave the structures before and after it. Those could stop at 0.05 eV/Å, so either may be a shelf and no true minimum.", "top_above_the_reactants_eV": {"clean": {"rev-vdW-DF2": 0.6, "r²SCAN+rVV10": 0.57, "optB88-vdW": 0.71, "RPBE": 0.86}}, "top_above_the_free_molecule_eV": {"clean": {"rev-vdW-DF2": -0.31, "r²SCAN+rVV10": -0.54, "optB88-vdW": -0.25, "RPBE": 0.84}}, "rates": {"about": "By transition-state theory, at kT/h over the highest in free energy of the top and the two sides, with no tunnelling, diffusion or count of equivalent paths. Where two fragments meet, a constant is per site, and is to be multiplied by both coverages. The adsorbate's atoms vibrate harmonically on a rigid slab, with imaginary modes and those under 50 cm⁻¹ raised to that, which understates the entropy of what is loosely bound. They leave out the layer's own vibrations and the entropy of its arrangements. The products apart have no energy here, so no rise to them is counted.", "°C": [200, 300, 400]}, "in_rev-vdW-DF2": {"apart": {"CH3CH(CH3)OH*": "it lies clear of the slab", "H*": "H to 3 Ru"}, "along_the_path": {"before": {"eV_against_the_top_on_the_structures_mesh": -0.72, "parting_C7–H8_Å": 1.1, "bonded": "it lies clear of the slab"}, "top": {"eV_against_the_top_on_the_structures_mesh": 0.0, "parting_C7–H8_Å": 1.55, "bonded": "C to 1 Ru; H to 2 Ru"}, "after": {"eV_against_the_top_on_the_structures_mesh": -0.29, "parting_C7–H8_Å": 2.16, "bonded": "C to 1 Ru; H to 3 Ru"}}, "at_the_top": {"bonds_to_the_slab_Å": {"C7–Ru(s)": [2.31], "H8–Ru(s)": [1.73, 2.0]}, "own_bonds_Å": {"C1–C5": 1.53, "C5–C7": 1.53, "C5–O11": 1.43}, "bader_charge_e": -0.31, "bader_charges_e": {"C1": 0.02, "C5": 0.52, "C7": -0.18, "O11": -1.09}, "work_function_eV": {"the_layer_alone": 2.63, "with_it": 2.81}, "wavenumbers_cm-1": "850i 97 113 167 171 219 242 264 354 436 497 526 538 779 821 919 948 995 1056 1119 1156 1247 1336 1345 1358 1400 1428 1438 1562 2929 2958 2988 3000 3016 3068 3112", "to_the_nearest_spectators_Å": ["H6–H(l) 1.93", "H10–H(l) 2.06", "H10–N(l) 2.39"]}}, "notes": ["CH3CH(CH3)OH* is bound differently on the clean face (O to 1 Ru), so the two faces' values are of unlike states.", "Some of the clean face's values are from a cell of another width.", "In RPBE the reactant lies above the free molecule at this structure, so barriers and rates from that state mean little there."], "run_times": ["a search for a fragment's layers with the learned potential PET-MAD (220 atoms): 5,787 s on 16 vCPUs (AMD EPYC).", "anneals by molecular dynamics, and relaxations with a learned potential, and not DFT (175 atoms): 136 s on one shared H100.", "relaxations with a learned potential, and not DFT (175 atoms): 3 s on one shared H100.", "rev-vdW-DF2 relaxation of a slab in our DFT code, 4 runs (175 atoms): 212 to 501 s each on 16 vCPUs (AMD EPYC).", "rev-vdW-DF2 single point on a slab in our DFT code, with a search for lower electronic states, 3 runs (175 to 187 atoms): 58 to 2,409 s each on 16 vCPUs (AMD EPYC, Intel Xeon).", "a search for a fragment's poses with the learned potential PET-MAD (112 atoms): 652 s on 16 vCPUs (Intel Xeon).", "a search for a step's saddles with the learned potential PET-MAD, 2 runs (112 to 187 atoms): 778 to 3,082 s each on 16 vCPUs (AMD EPYC).", "a search for a fragment's poses among spectators with the learned potential PET-MAD (187 atoms): 1,149 s on 16 vCPUs (AMD EPYC).", "rev-vdW-DF2 search for a saddle and its ends in our DFT code, with the learned potential PET-MAD choosing the steps (187 atoms): 7,724 s on 16 vCPUs (Intel Xeon).", "r²SCAN+rVV10 single point on a slab in our DFT code, with a search for lower electronic states, 2 runs (175 to 187 atoms): 311 to 432 s each on 16 vCPUs (AMD EPYC).", "optB88-vdW single point on a slab in our DFT code, with a search for lower electronic states, 2 runs (175 to 187 atoms): 117 to 162 s each on 16 vCPUs (AMD EPYC, Intel Xeon).", "RPBE single point on a slab in our DFT code, with a search for lower electronic states, 2 runs (175 to 187 atoms): 86 to 102 s each on 16 vCPUs (AMD EPYC).", "rev-vdW-DF2 force constants of an adsorbate by finite differences in our DFT code, 2 runs (187 atoms): 3,392 to 4,032 s each on 16 vCPUs (Intel Xeon)."]}